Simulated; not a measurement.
{"formula": "Cu2ZnGeTe2S2", "space_group": "C2", "property": "quasiparticle band gap", "method": {"name": "G₀W₀ from r²SCAN with the DFT code's correction for the incomplete basis, without phonons or spin–orbit coupling, but for the values that name the coupling", "program": "The DFT code, with the basis correction from", "known_error": "In our tests on 40 compounds of Cu, G₀W₀ from r²SCAN with the basis correction and the self-energy's diagonal alone missed 26 measured band gaps by 0.3 eV on average (by 14% in the median) and by 0.8 at worst, and was too wide in 6 and too narrow in 20. It lay from 0.19 eV below to 0.78 eV above the 14 measured optical gaps, which excitons can lower, and differed from them by 7% in the median. Spin–orbit coupling was included in those tests."}, "notes": ["For the gap with spin–orbit coupling, each band edge is moved as the coupling moves it in r²SCAN.", "Coordinates of k are in the reciprocal axes of the conventional cell."], "values": {"band_gap_eV": 0.95, "gap_type": "direct", "valence_top_at": "Γ", "conduction_bottom_at": "Γ", "least_direct_gap_eV": 0.95, "numerical_error_eV": 0.26, "quasiparticle_weight_at_valence_top": 0.69, "quasiparticle_weight_at_conduction_bottom": 0.73, "gap_between_the_same_states_in_r²SCAN_eV": 0.38, "gap_between_the_same_states_with_bare_exchange_eV": 7.3, "band_gap_with_spin_orbit_eV": 0.91, "valence_top_with_spin_orbit_at": "near k = (0.02, 0, 0)", "conduction_bottom_with_spin_orbit_at": "near k = (0.02, 0, 0)", "least_direct_gap_with_spin_orbit_eV": 0.91}, "structure": {"cell": {"a": 12.555, "b": 5.648, "c": 5.645, "beta": 115.85}, "sites": [["Cu", "4c", 0.2497, 0, 0.3055], ["Zn", "2a", 0, 0.5293, 0], ["Ge", "2b", 0, 0.964, 0.5], ["Te", "4c", 0.1364, 0.2413, 0.8805], ["S", "4c", 0.1242, 0.7493, 0.378]], "relaxed_in": "r²SCAN", "starting_structure": "a calculated one from the Open Quantum Materials Database"}, "ground_state": {"method": "r²SCAN", "program": "dft", "energy_above_hull_meV_per_atom": 58, "band_gap_eV": 0.38, "band_gap_with_spin_orbit_eV": 0.32, "magnetic_order": "none"}, "notes_on_the_results": {"notes": ["On 72 k-points, with the screening and the empty bands cut off at 100 eV, G₀W₀'s gap is an unconverged 0.66 eV between the final edge states. Extrapolating the mesh, from 32 and 72 points, changes that by +0.06 eV. The DFT code's own correction for the incomplete basis, taken from two further runs on that finer mesh, one without it and one with it and with the program's own choice of bands and screening cutoff, changes it by +0.23 eV. The numerical error is about ±0.26 eV, mostly from the basis. The basis's share of that error isn't measured for this crystal, but is taken as 40% of the correction, and at least 0.25 eV.", "The compact d levels of Cu and Zn converge very slowly with the basis in GW, so where they form a band edge, the gap rests on the DFT code's correction for that basis, and may be off by a few tenths of an eV. Its accuracy isn't established for Zn, where the error may be larger.", "With the coupling, r²SCAN's least direct gap is 0.33 eV. Its bands are taken not to be inverted, since the states on the gap's two sides don't exchange their weights on the elements.", "As is usual, this G₀W₀ takes only the self-energy's diagonal, and linearises the quasiparticle equation. The weights Z are from the runs without the basis correction.", "The DFT code gives the quasiparticle levels and their correction for the basis, and our own scripts extrapolate them in k-points and interpolate them onto a denser mesh of k-points."]}, "run_times": {"this_property": ["G₀W₀@r²SCAN quasiparticle energies with their ground state (8 atoms, 32 k-points, 463 bands, 100 eV screening cutoff): 48 s on 4 vCPUs (AMD EPYC).", "G₀W₀@r²SCAN quasiparticle energies with their ground state (8 atoms, 72 k-points, 463 bands, 100 eV screening cutoff): 37 s on 16 vCPUs (AMD EPYC).", "r²SCAN single point with band energies, 3 runs (8 atoms): from 12 s (75 k-points, bands at 7 k-points) to 19 s (128 k-points, bands at 32 k-points) on 4 vCPUs (AMD EPYC), summing to 45 s.", "G₀W₀@r²SCAN quasiparticle energies without the basis correction, with their ground state (8 atoms, 72 k-points, 463 bands, 100 eV screening cutoff): 1.9 min on 4 vCPUs (Intel Xeon).", "G₀W₀@r²SCAN quasiparticle energies with the basis correction, with their ground state (8 atoms, 72 k-points, 295 bands, 100 eV screening cutoff): 2.0 min on 4 vCPUs (Intel Xeon).", "r²SCAN+SOC single point with band energies, 2 runs (8 atoms, 75 k-points): 14 s (bands at 7 k-points) and 18 s (with a search for the band edges over many further k-points) on 16 vCPUs (AMD EPYC).", "Together these used 41 vCPU-minutes."]}}